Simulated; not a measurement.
{"formula": "La6Bi3SbTe2", "space_group": "C2/m", "property": "orbital make-up of the electronic states", "method": {"name": "r²SCAN+rVV10, with Löwdin's projections of the states", "program": "our DFT code", "known_error": "In our tests on 61 crystals, our DFT code and VASP agreed within 0.05 eV on a centre and 1 point on a share nine times in ten, but another choice of orbitals often changes a share by 10 to 60% of itself, and typically moves a centre by 0.1 eV, or by 0.3 for an early metal's d and 0.7 for a metal's p."}, "notes": ["Our DFT code projects the states on free atoms' orbitals, made orthogonal by Löwdin's method, and our own script averages over energy, so counts and shares are approximate.", "A shell's centre is the mean energy of the middle 80% of its filled states, over all its element's atoms, and its marks are the means around their 10% and 90% points. Its count includes its share of the bonds, so a formally empty shell has one too.", "Energies are from the Fermi level, and states are counted down to −12 eV, or −17 for La 5d, Bi 6s, Bi 6p, Sb 5s, Sb 5p, Te 5s and Te 5p. A shell may have gaps between its marks, so its centre is a mean and needn't be a level. Weight in a distant band can pull a mark far out, and the centre too.", "Densities of states are of both spins, and are converged to about 5%, except beside narrow peaks and in dips. Those at the Fermi level are averaged over about 0.1 eV, so beside a steep edge they take in its tail.", "The rest of the states lies in shells that aren't named, such as most elements' outer s, or in no orbital, as between the atoms. Most metals' empty p shells aren't projected on, so their neighbours' counts and shares take in part of that weight.", "The d shell of La is wide enough to take in part of the neighbours' states, so its weight in the filled states and at the Fermi level can be too high.", "The f shell of La is empty in the free atom, so its count is mixed in from other states, and its weight in the filled states and at the Fermi level depends much on the projection.", "These states are calculated without spin–orbit coupling, which would split Bi 6p, Sb 5p and Te 5p."], "values": {"filled_shells": {"La 5d": {"electrons_per_atom": 2.0, "centre_eV": null, "lower_mark_eV": null, "upper_mark_eV": -0.7}, "La 4f": {"electrons_per_atom": 0.2, "centre_eV": -1.89, "lower_mark_eV": -4.1, "upper_mark_eV": -0.3}, "Bi 6s": {"electrons_per_atom": 1.6, "centre_eV": -10.79, "lower_mark_eV": -10.9, "upper_mark_eV": -10.7}, "Bi 6p": {"electrons_per_atom": 3.7, "centre_eV": -2.25, "lower_mark_eV": -3.2, "upper_mark_eV": -1.6}, "Sb 5s": {"electrons_per_atom": 1.5, "centre_eV": -9.17, "lower_mark_eV": -9.2, "upper_mark_eV": -9.0}, "Sb 5p": {"electrons_per_atom": 3.7, "centre_eV": -2.37, "lower_mark_eV": -3.2, "upper_mark_eV": -1.5}, "Te 5s": {"electrons_per_atom": 1.6, "centre_eV": -12.08, "lower_mark_eV": -12.2, "upper_mark_eV": -11.9}, "Te 5p": {"electrons_per_atom": 4.4, "centre_eV": -3.86, "lower_mark_eV": -4.4, "upper_mark_eV": -2.7}}, "states_at_the_fermi_level_per_eV_per_atom": 0.38, "mean_states_per_eV_per_atom_in_ranges_from_the_fermi_level": {"−1.5 to 0 eV": 0.18, "−0.3 to 0 eV": 0.31, "0 to 0.3 eV": 0.43, "0 to 1.5 eV": 1.71}, "shares_at_the_fermi_level_percent": {"La 5d": 73, "La 4f": 12, "Bi 6p": 5, "Te 5p": 2, "Sb 5p": 2, "the rest": 5}, "states_at_the_fermi_level_per_eV_per_atom_of_its_element": {"La 5d": 0.56, "La 4f": 0.094, "Bi 6s": 0.002, "Bi 6p": 0.084, "Sb 5s": 0.002, "Sb 5p": 0.073, "Te 5s": 0.003, "Te 5p": 0.053}}, "structure": {"cell": {"a": 20.192, "b": 4.637, "c": 9.272, "beta": 103.13}, "sites": [["La", "4i", 0.1648, 0, 0.58], ["La", "4i", 0.1655, 0, 0.085], ["La", "4i", 0.4991, 0, 0.7455], ["Bi", "2a", 0, 0, 0], ["Bi", "4i", 0.3321, 0, 0.6671], ["Sb", "2c", 0, 0, 0.5], ["Te", "4i", 0.3329, 0, 0.1658]], "relaxed_in": "r²SCAN+rVV10", "starting_structure": "a calculated one from the Alexandria database"}, "ground_state": {"method": "r²SCAN+rVV10", "program": "our DFT code", "energy_above_hull_meV_per_atom": 6, "magnetic_order": "none"}, "notes_on_the_results": {"notes": ["Part of La 5d lies far down, among the s bands, which pull its lower mark down to −7.7 eV, and can pull its centre too, which comes out at −2.68 eV, so neither is given as a value.", "Within 1.5 eV of the Fermi level the density of states, per eV and atom and averaged over about 0.1 eV, is highest (10.50) at the upper end of that range. Within 1.5 eV of the Fermi level it is lowest (0.040) at −0.90 eV."]}, "run_times": {"this_property": ["Our DFT code, r²SCAN+rVV10 single point with density of states (12 atoms, 256 k-points, 1,800-point k-mesh for the density of states): 2.5 min on 16 vCPUs (AMD EPYC)."]}}